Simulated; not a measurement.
{"formula": "Au8Zn2Al", "space_group": "C2/m", "property": "relaxed structure and formation energy", "method": {"name": "r²SCAN", "program": "dft", "known_error": "On alloys and other crystals with few anions or none in our tests, it missed measured formation enthalpies by 0.05 eV per atom and volumes by 1.5% on average. Its competing phases and elements may have used any of our builds. Put on one zero, their energies agreed within 0.13 meV per atom in nine of ten, but about one magnetic run in fifty ended in another state."}, "notes": ["The values with spin–orbit coupling rest on a further run, with no atom moved. All the others leave it out.", "The hull is built from a list of measured and predicted phases of these elements, in the same method. Most of those were relaxed by a learned potential and then loosely by DFT, which in a few left the potential's cell as it was.", "In our tests the cohesive energies of 22 transition metals missed by 0.4 eV per atom on average, and a compound carries its elements' errors in proportion.", "The states at the Fermi level are averaged over about 0.1 eV.", "A label such as Au1 counts that element's sites, in the structure's order.", "The formation energy is relative to fcc Au, hcp Zn and fcc Al.", "Our list of phases has no other structure of this formula, so none was compared."], "caution": "Some of these results are doubtful; see the notes after them.", "values": {"formation_energy_eV_per_atom": -0.182, "energy_above_hull_meV_per_atom": 15, "cohesive_energy_eV_per_atom": 3.27, "band_gap_eV": 0.0, "states_at_fermi_level_per_eV_per_atom": 0.27, "unenhanced_sommerfeld_coefficient_mJ_per_K2_per_mol_of_atoms": 0.65, "density_g_per_cm3": 15.46, "volume_Å3_per_atom": 16.93, "magnetic_order": "none", "formation_energy_with_spin_orbit_eV_per_atom": -0.19, "band_gap_with_spin_orbit_eV": 0.0, "states_at_fermi_level_with_spin_orbit_per_eV_per_atom": 0.27, "dimensions_of_bonding": 3, "is_polar": false, "nearest_neighbours_Å": {"Au–Al": 2.61, "Au–Zn": 2.64}, "neighbours": {"Au1": "1 Al at 2.61 Å, 3 Zn (2 at 2.64 and 1 at 3.14 Å) and 6 Au at 2.82 to 2.93 Å", "Au2": "1 Al at 2.61 Å, 3 Zn (1 at 2.74 and 2 at 2.76 Å) and 6 Au (3 at 2.85, 1 at 2.90 and 2 at 2.91 Å)", "Au3": "3 Zn (2 at 2.77 and 1 at 2.86 Å), 8 Au at 2.85 to 3.03 Å and 2 Al at 3.24 Å", "Au4": "2 Al at 2.75 Å, 2 Zn at 2.78 and 3.19 Å and 7 Au at 2.82 to 3.09 Å", "Zn": "11 Au at 2.64 to 3.19 Å", "Al": "12 Au (4 at 2.61, 4 at 2.75 and 4 at 3.24 Å) [distorted cuboctahedron]"}, "shortest_distances_of_other_pairs_Å": {"Zn–Zn": 4.0}, "lowest_mixture_of_other_formulas": [{"formula": "Au3Zn", "space_group": "Cmce", "share_of_atoms": 0.727, "formation_energy_eV_per_atom": -0.149, "structure_is_from": "the Materials Project"}, {"formula": "Au7Al4", "space_group": "P2_1/m", "share_of_atoms": 0.182, "formation_energy_eV_per_atom": -0.349, "structure_is_from": "our own calculations"}, {"formula": "Au8Al3", "space_group": "R-3c", "share_of_atoms": 0.091, "formation_energy_eV_per_atom": -0.274, "structure_is_from": "the Materials Project"}], "energy_above_that_mixture_meV_per_atom": 15}, "structure": {"cell": {"a": 14.642, "b": 4.29, "c": 6.476, "beta": 113.72}, "sites": [["Au", "4i", 0.1173, 0, 0.4281], ["Au", "4i", 0.1566, 0, 0.904], ["Au", "4i", 0.3213, 0, 0.7759], ["Au", "4i", 0.4831, 0, 0.2487], ["Zn", "4i", 0.3091, 0, 0.3236], ["Al", "2a", 0, 0, 0]], "relaxed_in": "r²SCAN", "before_relaxation": {"source": "a guess, made by putting other elements into a known structure and scaling its cell", "space_group": "C2/m", "cell": {"a": 14.741, "b": 4.016, "c": 6.617, "beta": 103.87}, "sites": [["Au", "4i", 0.0996, 0, 0.4753], ["Au", "4i", 0.1703, 0, 0.9365], ["Au", "4i", 0.3321, 0, 0.7525], ["Au", "4i", 0.4703, 0, 0.2549], ["Zn", "4i", 0.2919, 0, 0.327], ["Al", "2a", 0, 0, 0]]}}, "notes_on_the_results": {"notes": ["DFT reaches this structure both by itself and after a learned potential has taken the relaxation's first steps. No distortion of lower symmetry was looked for, except any that an order of spins or orbitals brings, so the crystal may be unstable against one.", "The crystal's relaxation moved far from the starting structure.", "The relaxed crystal is itself among the listed phases, one from Alexandria.", "No lower state came from starting with parallel spins."]}, "run_times": {"relaxation_and_ground_state": ["The learned potential PET-MAD, first guess at the structure, which DFT may not use (11 atoms): 11 s on 4 vCPUs (Intel Xeon).", "r²SCAN single point, 3 runs (11 atoms): from 10 s (200 k-points, light settings) to 24 s (60 k-points, spin-polarised) on 4 vCPUs, summing to 54 s.", "r²SCAN single point, 3 runs (11 atoms): from 13 s (200 k-points, spin-polarised, light settings) to 20 s (480 k-points) on 16 vCPUs (Intel Xeon), summing to 51 s.", "r²SCAN relaxation, 4 runs (11 atoms): from 3 s (80 k-points, 2 steps) to 70 s (480 k-points, 9 steps) on 16 vCPUs, summing to 2.2 min.", "r²SCAN single point with band energies (11 atoms, 243 k-points, bands at 338 k-points): 30 s on 16 vCPUs (Intel Xeon).", "r²SCAN single point with density of states (11 atoms, 135 k-points, 1,080-point k-mesh for the density of states): 17 s on 16 vCPUs (Intel Xeon).", "r²SCAN+SOC single point with density of states (11 atoms, 135 k-points, 1,080-point k-mesh for the density of states): 73 s on 16 vCPUs (Intel Xeon).", "Together these used 85 vCPU-minutes."]}}